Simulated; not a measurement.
{"formula": "CaSi", "space_group": "Pnma", "property": "Bader charges", "method": {"name": "r²SCAN, with Bader's analysis of the density", "program": "our DFT code", "known_error": "In our tests on over 100 crystals, our DFT code's and VASP's mean charges of an element differed by 0.01 e in the median, and by about 0.3 e at most, in perchlorates, where our DFT code's match a calculation with all the electrons."}, "notes": ["A Bader charge is not an oxidation state: in a salt it's usually smaller, and in an alloy it also counts how the atoms share the space.", "Our own script averages the atoms' charges, and gives any maximum of the density on a bond between two like atoms of a non-metal or metalloid to those atoms.", "Electrons between the atoms, as in an electride, count as an atom's unless the density has a maximum there."], "values": {"mean_charges_e": {"Ca": 1.33, "Si": -1.33}, "mean_basin_volumes_Å3": {"Ca": 15.1, "Si": 32.2}}, "structure": {"cell": {"a": 8.4, "b": 3.899, "c": 5.786}, "sites": [["Ca", "4c", 0.1801, 0.25, 0.1115], ["Si", "4c", 0.0372, 0.25, 0.6127]], "relaxed_in": "r²SCAN", "starting_structure": "a calculated one from the Alexandria database"}, "ground_state": {"method": "r²SCAN", "program": "our DFT code", "energy_above_hull_meV_per_atom": 10, "magnetic_order": "none"}, "notes_on_the_results": {"notes": ["The remaining notes are on the crystal's structure and ground state.", "The crystal lies 10 meV per atom above another structure of this formula, a measured one (COD 1537395) in space group Cmcm."]}, "run_times": {"this_property": ["Our DFT code, r²SCAN single point with Bader charges (8 atoms, 432 k-points): 18 s on 4 vCPUs (AMD EPYC)."]}}